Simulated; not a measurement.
{"formula": "V2FeNiIr2Al2", "space_group": "P-4m2", "property": "magnetic ground state among collinear orders", "method": {"name": "r²SCAN", "program": "dft", "known_error": "On metals of V to Ni other than oxides and halides in our tests, it told rightly whether a magnet has a net moment or is an antiferromagnet in 82 of 96, made strong magnets' net moments 14% too large on average, and gave moments to 13 of 22 that have no magnetic order. Its competing phases and elements may have used any of our builds. Put on one zero, their energies agreed within 0.13 meV per atom in nine of ten, but about one magnetic run in fifty ended in another state."}, "notes": ["The moments are spins alone, and a site's is that within a sphere whose radius is about 0.4 of its atom's shortest bond.", "A label such as Ir2 counts that element's sites, in the structure's order.", "The values with spin–orbit coupling rest on a further run, with no atom moved and the spins started along c. All the others leave it out.", "The polarisation is averaged over about 0.1 eV.", "Moments that are too large can reverse the polarisation's sign, as they do in iron.", "r²SCAN puts the magnetic metals Cr, Fe and Co too low in energy beside many of their compounds, so one that has been made can seem unstable, most of all where that element is among its competing phases.", "In our tests r²SCAN made most magnetic metals' net moments too large, a few by over half. A weak moment can be several times too large, and even a large one may not be real."], "caution": "Some of these results are doubtful; see the notes after them.", "values": {"magnetic_order": "ferrimagnetic", "kind_of_order_is_decided_in_this_method": true, "net_moment_μB_per_formula_unit": 1.84, "magnetisation_T": 0.21, "site_moments_μB": {"V": 0.5, "Fe": [2.35, -2.29], "Ni": 0.65, "Ir2": [0.18, 0.01]}, "spin_polarisation_at_fermi_level_percent": 6, "with_spin_orbit": {"sizes_of_spin_moments_μB": {"V": 0.48, "Fe": 2.33, "Ni": 0.63, "Ir": {"from": 0.01, "to": 0.17}}, "net_spin_moment_μB_per_formula_unit": 1.75}, "without_it_on_the_same_k_points": {"sizes_of_spin_moments_μB": {"V": 0.49, "Fe": 2.32, "Ni": 0.63, "Ir": {"from": 0.0, "to": 0.18}}, "net_spin_moment_μB_per_formula_unit": 1.79}, "list_of_orders": [{"order": "the ground state's order (spins opposed in all of the Fe–Fe pairs at 4.14 Å and none at 6.07 Å)", "energy_meV_per_magnetic_atom": -16.2}, {"order": "parallel spins", "energy_meV_per_magnetic_atom": 0}, {"order": "spins opposed in all of the Fe–Fe pairs at 4.14 Å and all at 6.07 Å", "energy_meV_per_magnetic_atom": 3.1}, {"order": "parallel spins on Fe with V and Ni opposed", "energy_meV_per_magnetic_atom": 4.0}]}, "structure": {"cell": {"a": 4.155, "c": 6.032}, "sites": [["V", "2g", 0, 0.5, 0.2406], ["Fe", "1a", 0, 0, 0], ["Ni", "1c", 0.5, 0.5, 0.5], ["Ir", "1b", 0.5, 0.5, 0], ["Ir", "1d", 0, 0, 0.5], ["Al", "2g", 0, 0.5, 0.7451]], "relaxed_in": "r²SCAN", "starting_structure": "a calculated one from the Open Quantum Materials Database"}, "ground_state": {"method": "r²SCAN", "program": "dft", "energy_above_hull_meV_per_atom": 72}, "notes_on_the_results": {"notes": ["By their coarse meshes of k-points, the list's energies can be several meV off.", "Spins are opposed in half of the Fe–V pairs at 2.53 Å and in none of the Ni–V pairs at 2.60 Å.", "This is the lowest state found from 12 collinear starts. The list's distances and energies, per V or Fe or Ni atom, are from rougher runs with fewer k-points, on the structure relaxed from parallel spins. With the two compared states relaxed and with the full k-points, this state lies 17.0 meV per V or Fe or Ni atom below parallel spins. The list leaves out further states, from +6.0 up.", "In its magnetic order, a distortion shifts atoms by up to 0.01 Å, which is averaged out in the structure that is given."]}}